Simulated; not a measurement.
{"formula": "B6Sb", "space_group": "R-3m", "property": "vacancy", "of": {"defect": "Sb vacancy", "charge": 0}, "method": {"name": "r²SCAN supercell, relaxed in a fixed cell", "program": "dft", "known_error": "In 25 pure metals the vacancy's energy was 0.3 eV from the measured one on average and up to 1.1 eV off, and five vacancies other than O's in compounds with a gap were 0.2 to 1.1 eV too low; no alloy or metallic compound was checked, and of magnetic compounds only two oxides, whose O vacancies were 0.3 and 0.9 eV too high."}, "notes": ["It is in a supercell of 112 atoms that repeats every 11.0 Å.", "Only the neutral defect was calculated, though in a crystal with a gap a charged one may cost less.", "The values leave out spin–orbit coupling.", "The remaining notes are on the crystal's structure and ground state.", "The gap in r²SCAN is typically 20 to 30% too narrow, by our tests."], "caution": "Some of these results are doubtful; see the notes after them.", "values": {"formation_energy_with_its_atom_put_in_its_element_eV": 4.38, "the_same_with_no_atom_moved_eV": 5.22, "element_as": "rhombohedral Sb (space group R-3m)", "change_of_net_moment_muB": 1.0}, "structure": {"cell": {"a": 6.444, "c": 12.062}, "sites": [["B", "18h", 0.1015, 0.8985, 0.3806], ["B", "18h", 0.1418, 0.8582, 0.5275], ["Sb", "6c", 0, 0, 0.1104]], "relaxed_in": "r²SCAN", "starting_structure": "a calculated one from the Open Quantum Materials Database"}, "ground_state": {"method": "r²SCAN", "program": "dft", "energy_above_hull_meV_per_atom": 1, "magnetic_order": "none"}, "notes_on_the_results": {"notes": ["Relaxing moves the nearest atoms: 3 B by 0.03 Å outwards. The distances that shorten by 0.4 Å or more, to under 3.6 Å, are 3 B–Sb from 3.69 to 3.19 Å. One further Sb atom moves by 0.6 Å.", "The crystal's gap in r²SCAN is 2.29 eV, and the vacancy leaves 1.0 electrons in it, about 1.4 eV above the valence band, and 1.0 empty states in it, about 1.6 eV above the valence band. Further empty levels lie down to about 0.2 eV under the conduction band.", "A learned potential (PET-OMat) gave DFT its first guess, and found no other low minimum by pushing the atoms around this vacancy. From the undistorted crystal, DFT reached the same energy.", "The crystal lies above a mixture that has elemental Sb, so Sb's chemical potential in it may be above the element's, which would raise the energy by as much."]}, "run_times": {"this_property": ["The learned potential PET-OMat, relaxations of a supercell with a vacancy (111 atoms, 1 defect position): 56 s on 16 vCPUs (AMD EPYC).", "r²SCAN relaxation in a fixed cell, 5 runs (9 k-points): from 29 s (111 atoms, 5 steps) to 59 s (111 atoms, 8 steps) on 16 vCPUs (Intel Xeon), summing to 3.7 min.", "r²SCAN single point, 6 runs (111 atoms, spin-polarised): from 28 s to 70 s (both of those: 9 k-points) on 16 vCPUs (Intel Xeon), summing to 5.0 min.", "r²SCAN single point, 2 runs (14 atoms): 7 s (72 k-points) and 10 s (6×6×6 k-mesh) on 4 vCPUs (Intel Xeon).", "Together these used 2.6 vCPU-hours.", "Its runs, timed or not, include those on the perfect crystal, but not any shared ones behind its element's energy."]}}